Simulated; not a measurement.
{"formula": "MgZn3O4", "space_group": "Cm", "property": "point defect", "of": {"defect": "interstitial H"}, "method": {"name": "r²SCAN supercell at one k-point, searched from several starting structures in PBEsol, relaxed in VASP, given its energies by single points in our DFT code, corrected for its size, and set against HSE06's band edges", "program": "VASP 6.6.1 for the supercells' structures, with our DFT code for their energies, our DFT code for the band edges and the permittivity, and pydefect 0.10.1 for the correction", "known_error": "Hydrogen's levels were 0.07 eV from measured ones on average in eight semiconductors, though in wide gaps it came out deep where a shallow state is also seen; formation energies were 0.5 eV off for Schottky and Frenkel pairs, nearly all in halides, and a like calculation of neutral oxygen vacancies was 0.8 eV off. All those tests but the oxygen vacancies' had VASP's energies for the supercells, and not our DFT code's. The cells weren't relaxed again in our DFT code, which would usually change the energies only slightly."}, "notes": ["Charges from +1 to −1 were calculated, in a supercell of 72 atoms whose images lie 9.8 Å apart. There, at one mean-value k-point, away from Γ, VASP relaxed twelve defect structures with PBEsol, and then, with r²SCAN, the best at each charge that the defect held. A relaxation stops, often at its first step in the second functional, once it is predicted to gain under 4 meV more in the first or 8 meV in the second, and that gain is counted. One that runs out of steps may have up to 50 meV left. The size correction (after Kumagai and Oba) uses a static permittivity of 7.6 to 8.6 by axis.", "Only its likeliest places were calculated, so a lower one may have been missed. Only the nearest neighbours are listed, so longer bonds may be left out. HSE06 often makes so wide a gap too narrow, by a few tenths of an eV or, in the widest, by over 2 eV, so levels may lie further from one edge or both than is given, and one just inside the true gap may be missed. The edges' error also passes into the formation energies of charged states, and of those with a shallow or localised carrier.", "The remaining notes are on the crystal's structure and ground state.", "The gap of an oxide of Zn, Cd, In or tetravalent Sn in r²SCAN is often half the real one."], "values": {"host_band_gap_eV": 3.08, "stable_charges": [1, 0], "transition_levels": [{"charges": "+1/0", "above_valence_band_eV": 3.02, "below_conduction_band_eV": 0.05, "kind": "shallow donor"}], "formation_energy_with_fermi_level_at_valence_band_top_eV": {"+1": -1.0, "0": 2.02, "-1": 5.57}, "formation_energy_with_fermi_level_in_mid_gap_eV": 0.54, "growth_for_these_energies": {"favours_the_defect": "most", "chemical_potentials_from_elements_at_0_K_eV": {"H": -0.71}, "in_equilibrium_with": ["H₂ gas at 1000 K and 1 bar"]}}, "structure": {"cell": {"a": 11.784, "b": 3.25, "c": 5.609, "beta": 118.43}, "sites": [["Mg", "2a", 0, 0, 0], ["Zn", "2a", 0.2474, 0, 0.9094], ["Zn", "2a", 0.4985, 0, 0.495], ["Zn", "2a", 0.7481, 0, 0.4147], ["O", "2a", 0.0565, 0, 0.7219], ["O", "2a", 0.3064, 0, 0.3042], ["O", "2a", 0.5571, 0, 0.2204], ["O", "2a", 0.8096, 0, 0.8084]], "relaxed_in": "r²SCAN", "starting_structure": "a calculated one from the Materials Project"}, "ground_state": {"method": "r²SCAN", "program": "our DFT code", "energy_above_hull_meV_per_atom": 25, "magnetic_order": "none"}, "notes_on_the_results": {"notes": ["Aligned by the mean electrostatic potential, HSE06's valence-band top lies 0.92 eV below r²SCAN's, and its conduction-band bottom 0.34 eV above r²SCAN's, whose gap is 1.81 eV with the supercell's settings. Unless it is said below, a deep level stays put while those edges move, so its depth changes by that edge's shift.", "The formation energies and levels are from single points in our DFT code with r²SCAN, at the same k-point, on the structures that VASP relaxed: the perfect cell's and the defect's at charges of +1, 0 and −1. The elements' energies are our DFT code's too, as the chemical potentials are. The structures, the spins, the orbitals that decide which states count and the band masses are VASP's. So are r²SCAN's own gap and band edges above.", "The level (+1/0) is shallow: no deeper state of its electron was found by a search that began in PBEsol, and a hydrogen-like model with a calculated band mass of 0.25 free-electron masses binds it by roughly 0.054 eV. No negative state was found to be stable in the gap (though the crossing (+1/−1) lies only 0.21 eV inside the conduction band).", "At a charge of +1, it has 1 O at 0.96 Å, and one Zn atom has moved 0.8 Å away from it.", "At a charge of −1 it or the atoms near it can rearrange, but the best such structure that was found misses being stable by 0.48 eV where it comes nearest: it has 1 Zn at 1.72 Å and 2 Mg at 1.96 Å.", "H₂ is taken as no richer than at 1000 K and 1 bar, and all else is at 0 K. Steam and hydrogen's other gaseous compounds are counted only as solids at 0 K, so in a crystal that hydrogen reduces easily the true formation energy is higher. With the Fermi level less than 1.00 eV above the valence-band top its energy is below zero, so it would form until it had pushed the Fermi level back."]}, "run_times": {"this_property": ["Our DFT code, r²SCAN single point, 5 runs: from 5 s (8 atoms, 96 k-points) to 37 s (73 atoms, 1 k-point, spin-polarised) on 4 vCPUs, summing to 1.8 min.", "Our DFT code, HSE06 single point with band energies (8 atoms, 108 k-points, bands at 1 k-point): 26 s on 16 vCPUs (AMD EPYC).", "Our DFT code, r²SCAN single point with band energies (8 atoms, 225 k-points, bands at 4 k-points): 7 s on 4 vCPUs (Intel Xeon 6975P-C).", "Our DFT code, r²SCAN DFPT Γ-point phonons, permittivity and Born charges with their ground state (8 atoms, 160 k-points, further k-points of its own for the field's response): 1.8 min on 4 vCPUs (AMD EPYC 9R45).", "pydefect, finite-size charge corrections, 12 runs: 2 to 3 s each on 4 vCPUs (AMD EPYC), summing to 29 s.", "Its runs, timed or not, include those on the perfect crystal, and any on an element, but not those behind its hull of competing phases."]}}